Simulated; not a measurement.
{"series": "The ions of MCp(CO)(PH3), in the gas", "what_changes": "the central atom, M", "about": "These values are gathered from the members' own records, and the series may have further members that aren't given here. A pair of members is compared in the methods that have both. The methods disagree on it if two put it in opposite orders, each by more than any stated margin, and it's otherwise too close to tell if one is within that margin. Signs are counted likewise. A percentage is null where the mean size is within the margin. Agreement between methods doesn't show that they're right.", "quantities": [{"quantity": "the vertical ionisation energy, in eV", "methods_and_checks": ["Single points in PySCF, in a triple-zeta basis with diffuse functions (quadruple zeta for CCSD(T)), on ωB97X-D3(BJ) structures, with a shared spin–orbit shift and, unless the value is vertical, zero-point energy. A member may never have been made. The check that follows covers only the members that are marked as within it. On 24 measured vertical ionisation energies of transition metals' compounds (d⁰ and d¹⁰ halides and oxides, metallocenes and two carbonyls), ωB97M-V is off by a mean of 0.22 eV (2.3%), which passes the limit of 5% that was set beforehand, as do its trends."], "members": [{"member": "MnCp(CO)(PH3)", "note": "The methods disagree on the spin of MnCp(CO)(PH3): the singlet is lower in B2GP-PLYP-D3(BJ), by up to 0.07 eV. The relaxed MnCp(CO)(PH3) is taken as the triplet in every method. In the reference determinant of B2GP-PLYP-D3(BJ), MnCp(CO)(PH3) is a mixture of spins (⟨S²⟩ is 2.55, against 2.00 for a pure triplet), which makes B2GP-PLYP-D3(BJ) less sure.", "ωB97M-V": 6.23, "PBE0-D3(BJ)": 6.22, "r²SCAN-D4": 6.47, "B2GP-PLYP-D3(BJ)": 5.98}, {"member": "CoCp(CO)(PH3)", "note": "The double hybrid lies 0.91 eV outside the other functionals' range for this value. Either side may be wrong, as where one determinant describes a species badly. In B2GP-PLYP-D3(BJ), CoCp(CO)(PH3)⁺ at the neutral's structure slid away from the electronic state that it started in.", "ωB97M-V": 6.56, "PBE0-D3(BJ)": 6.56, "r²SCAN-D4": 6.74, "B2GP-PLYP-D3(BJ)": 7.64}, {"member": "RhCp(CO)(PH3)", "ωB97M-V": 7.01, "PBE0-D3(BJ)": 6.94, "r²SCAN-D4": 6.93, "B2GP-PLYP-D3(BJ)": 7.07}, {"member": "IrCp(CO)(PH3)", "ωB97M-V": 6.96, "PBE0-D3(BJ)": 6.91, "r²SCAN-D4": 6.88, "B2GP-PLYP-D3(BJ)": 7.02}], "agreement": {"margin": 0.05, "all methods": {"on_each_member's_sign": {"agree": 4, "disagree": 0}, "on_each_pair's_order": {"agree": 3, "disagree": 2, "too_close_to_tell": 1}}, "PBE0-D3(BJ) against ωB97M-V": {"on_each_member's_sign": {"agree": 4, "disagree": 0}, "on_each_pair's_order": {"agree": 5, "disagree": 0, "too_close_to_tell": 1}, "mean_difference": -0.0325, "mean_absolute_difference_as_percent_of_the_mean_size": 0.5, "mean_absolute_difference_in_changes_between_members_as_percent_of_their_mean_size": 9.1}, "r²SCAN-D4 against ωB97M-V": {"on_each_member's_sign": {"agree": 4, "disagree": 0}, "on_each_pair's_order": {"agree": 5, "disagree": 0, "too_close_to_tell": 1}, "mean_difference": 0.065, "mean_absolute_difference_as_percent_of_the_mean_size": 2.2, "mean_absolute_difference_in_changes_between_members_as_percent_of_their_mean_size": 44.5}, "B2GP-PLYP-D3(BJ) against ωB97M-V": {"on_each_member's_sign": {"agree": 4, "disagree": 0}, "on_each_pair's_order": {"agree": 3, "disagree": 2, "too_close_to_tell": 1}, "mean_difference": 0.238, "mean_absolute_difference_as_percent_of_the_mean_size": 5.4, "mean_absolute_difference_in_changes_between_members_as_percent_of_their_mean_size": 145.6}}}, {"quantity": "the adiabatic ionisation energy, in eV", "methods_and_checks": ["Single points in PySCF, in a triple-zeta basis with diffuse functions (quadruple zeta for CCSD(T)), on ωB97X-D3(BJ) structures, with a shared spin–orbit shift and, unless the value is vertical, zero-point energy. A member may never have been made. Each ion has the lowest form that any start reached. Other isomers weren't searched for, and may lie lower. The check that follows covers only the members that are marked as within it. On 23 measured adiabatic ionisation energies of transition metals' compounds (small oxides, carbonyls, Cp compounds and three monofluorides), ωB97M-V is off by a mean of 0.22 eV (2.9%), which passes the limit of 5% that was set beforehand, as do its trends."], "members": [{"member": "MnCp(CO)(PH3)", "note": "The methods disagree on the spin of MnCp(CO)(PH3): the singlet is lower in B2GP-PLYP-D3(BJ), by up to 0.07 eV. The relaxed MnCp(CO)(PH3) is taken as the triplet in every method. The methods disagree on the spin of MnCp(CO)(PH3)⁺: the quartet is lower in r²SCAN-D4, by up to 0.44 eV. The relaxed MnCp(CO)(PH3)⁺ is taken as the sextet in every method. Its own record has more doubts.", "ωB97M-V": 5.79, "PBE0-D3(BJ)": 5.93, "B2GP-PLYP-D3(BJ)": 5.67}, {"member": "CoCp(CO)(PH3)", "note": "The double hybrid lies 0.85 eV outside the other functionals' range for this value. Either side may be wrong, as where one determinant describes a species badly.", "ωB97M-V": 6.13, "PBE0-D3(BJ)": 6.2, "r²SCAN-D4": 6.49, "B2GP-PLYP-D3(BJ)": 7.34}, {"member": "RhCp(CO)(PH3)", "ωB97M-V": 6.66, "PBE0-D3(BJ)": 6.68, "r²SCAN-D4": 6.74, "B2GP-PLYP-D3(BJ)": 6.89}, {"member": "IrCp(CO)(PH3)", "ωB97M-V": 6.64, "PBE0-D3(BJ)": 6.66, "r²SCAN-D4": 6.69, "B2GP-PLYP-D3(BJ)": 6.81}]}, {"quantity": "the adiabatic electron affinity, in eV", "methods_and_checks": ["Single points in PySCF, in a triple-zeta basis with diffuse functions (quadruple zeta for CCSD(T)), on ωB97X-D3(BJ) structures, with a shared spin–orbit shift and, unless the value is vertical, zero-point energy. A member may never have been made. Each ion has the lowest form that any start reached. Other isomers weren't searched for, and may lie lower. The check that follows covers only the members that are marked as within it. On 36 measured adiabatic electron affinities of transition metals' compounds (mostly oxides and carbonyls, with only two halides), ωB97M-V is off by a mean of 0.20 eV (9.8%), which passes the limit of 12% that was set beforehand, as do its trends."], "members": [{"member": "MnCp(CO)(PH3)", "note": "The methods disagree on the spin of MnCp(CO)(PH3): the singlet is lower in B2GP-PLYP-D3(BJ), by up to 0.07 eV. The relaxed MnCp(CO)(PH3) is taken as the triplet in every method. In the reference determinant of B2GP-PLYP-D3(BJ), MnCp(CO)(PH3) is a mixture of spins (⟨S²⟩ is 2.55, against 2.00 for a pure triplet), which makes B2GP-PLYP-D3(BJ) less sure. Its own record has more doubts.", "ωB97M-V": 0.48, "PBE0-D3(BJ)": 0.56, "r²SCAN-D4": 0.89, "B2GP-PLYP-D3(BJ)": 0.97}, {"member": "CoCp(CO)(PH3)", "note": "The double hybrid lies 1.25 eV outside the other functionals' range for this value. Either side may be wrong, as where one determinant describes a species badly. In ωB97M-V, CoCp(CO)(PH3)⁻ is a mixture of spins (⟨S²⟩ is 1.02, against 0.75 for a pure doublet), and no energy is corrected for that.", "ωB97M-V": 0.32, "PBE0-D3(BJ)": 0.41, "r²SCAN-D4": 0.39, "B2GP-PLYP-D3(BJ)": -0.92}, {"member": "RhCp(CO)(PH3)", "ωB97M-V": 0.18, "PBE0-D3(BJ)": 0.26, "r²SCAN-D4": 0.42, "B2GP-PLYP-D3(BJ)": 0.25}, {"member": "IrCp(CO)(PH3)", "note": "In ωB97M-V the anion lies above the neutral and a free electron, so it's at best metastable.", "ωB97M-V": -0.2, "PBE0-D3(BJ)": -0.07, "r²SCAN-D4": 0.13, "B2GP-PLYP-D3(BJ)": -0.03}], "agreement": {"margin": 0.05, "all methods": {"on_each_member's_sign": {"agree": 2, "disagree": 2}, "on_each_pair's_order": {"agree": 4, "disagree": 2}}, "PBE0-D3(BJ) against ωB97M-V": {"on_each_member's_sign": {"agree": 4, "disagree": 0}, "on_each_pair's_order": {"agree": 6, "disagree": 0}, "mean_difference": 0.095, "mean_absolute_difference_as_percent_of_the_mean_size": 32.2, "mean_absolute_difference_in_changes_between_members_as_percent_of_their_mean_size": 7.3}, "r²SCAN-D4 against ωB97M-V": {"on_each_member's_sign": {"agree": 3, "disagree": 1}, "on_each_pair's_order": {"agree": 5, "disagree": 0, "too_close_to_tell": 1}, "mean_difference": 0.263, "mean_absolute_difference_as_percent_of_the_mean_size": 89.0, "mean_absolute_difference_in_changes_between_members_as_percent_of_their_mean_size": 50.9}, "B2GP-PLYP-D3(BJ) against ωB97M-V": {"on_each_member's_sign": {"agree": 2, "disagree": 1, "too_close_to_tell": 1}, "on_each_pair's_order": {"agree": 4, "disagree": 2}, "mean_difference": -0.128, "mean_absolute_difference_as_percent_of_the_mean_size": 166.9, "mean_absolute_difference_in_changes_between_members_as_percent_of_their_mean_size": 242.7}}}, {"quantity": "the peak of the total cross section for ionisation by electrons, in Å²", "methods_and_checks": ["The binary-encounter-Bethe (BEB) model, on PySCF's Hartree–Fock orbitals with its threshold moved to DFT's ionisation energy, or on G₀W₀'s levels from ωB97X-D3(BJ). Both have core potentials beyond Ne. On 1 measured peak cross section of a transition metal's compound, BEB on Hartree–Fock's levels is off by 0.30 Å² (2.0%), but that is too few to judge."], "members": [{"member": "MnCp(CO)(PH3)", "note": "The methods disagree on the spin of MnCp(CO)(PH3): the singlet is lower in B2GP-PLYP-D3(BJ), by up to 0.07 eV. The relaxed MnCp(CO)(PH3) is taken as the triplet in every method. In the reference determinant of B2GP-PLYP-D3(BJ), MnCp(CO)(PH3) is a mixture of spins (⟨S²⟩ is 2.55, against 2.00 for a pure triplet), which makes B2GP-PLYP-D3(BJ) less sure.", "BEB on Hartree–Fock's levels": 21.0, "BEB on G₀W₀'s levels": 25.1}, {"member": "CoCp(CO)(PH3)", "BEB on Hartree–Fock's levels": 20.4, "BEB on G₀W₀'s levels": 24.4}, {"member": "RhCp(CO)(PH3)", "BEB on Hartree–Fock's levels": 23.2, "BEB on G₀W₀'s levels": 27.5}, {"member": "IrCp(CO)(PH3)", "BEB on Hartree–Fock's levels": 23.7, "BEB on G₀W₀'s levels": 28.1}], "agreement": {"BEB on G₀W₀'s levels against BEB on Hartree–Fock's levels": {"on_each_member's_sign": {"agree": 4, "disagree": 0}, "on_each_pair's_order": {"agree": 6, "disagree": 0}, "mean_difference": 4.2, "mean_absolute_difference_as_percent_of_the_mean_size": 19.0, "mean_absolute_difference_in_changes_between_members_as_percent_of_their_mean_size": 11.6}}}, {"quantity": "the mean static electronic polarisability, in Å³", "methods_and_checks": ["ωB97M-V without its VV10 term, in PySCF, with all electrons in x2c-TZVPPall and diffuse functions. The polarisability is the electronic part alone, from the dipole in small static fields. The check that follows covers only the members that are marked as within it. On 16 measured polarisabilities (of hydrides, halides, three metallocenes and OsO4), ωB97M-V is off by a mean of 0.31 Å³ (3.6%), which passes the limit of 6% that was set beforehand, as do its trends."], "members": [{"member": "MnCp(CO)(PH3)", "note": "The methods disagree on the spin of MnCp(CO)(PH3): the singlet is lower in B2GP-PLYP-D3(BJ), by up to 0.07 eV. The relaxed MnCp(CO)(PH3) is taken as the triplet in every method. In the reference determinant of B2GP-PLYP-D3(BJ), MnCp(CO)(PH3) is a mixture of spins (⟨S²⟩ is 2.55, against 2.00 for a pure triplet), which makes B2GP-PLYP-D3(BJ) less sure.", "ωB97M-V": 18.9}, {"member": "CoCp(CO)(PH3)", "ωB97M-V": 18.0}, {"member": "RhCp(CO)(PH3)", "ωB97M-V": 19.4}, {"member": "IrCp(CO)(PH3)", "ωB97M-V": 19.4}]}]}